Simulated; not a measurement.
{"material": "amorphous Ta₃₉Nb₃₁Hf₁₈Ge₁₂ oxide", "nominal_atomic_percent": {"Ge": 3.58, "Hf": 5.37, "Nb": 9.25, "O": 70.15, "Ta": 11.64}, "how_its_cells_were_made": "The learned potential PET-MAD-S 1.6 cooled 6 melts of about 100 atoms (starting temperature 4000 to 4400 K) at 87 to 97 K/ps, with its pressure corrected to DFT's, to 45% of their starting temperature, and then to 300 K in a few ps. VASP, in r²SCAN+rVV10 without spin, then relaxed each glass's atoms and volume at 0 K. Springs kept the hot anions from pairing. So fast a quench leaves more disorder than a real glass has, and the composition may really crystallise or unmix.", "cell": "Number 2 of 6. One cell's values scatter about the glass's.", "atoms_in_the_cell": {"Ge": 3, "Hf": 5, "Nb": 10, "O": 71, "Ta": 12}, "structure": {"method": "A learned potential's quench, last relaxed in r²SCAN+rVV10 by our DFT code.", "cubic_cell_side_angstrom": 11.087, "positions_angstrom": {"Ge": [[4.29, 5.13, 8.28], [6.67, 8.04, 10.78], [3.98, 8.1, 8.97]], "Hf": [[10.35, 6.31, 2.42], [4.42, 8.51, 4.18], [4.96, 0.73, 10.79], [2.99, 8.95, 1.38], [0.4, 10.99, 3.1]], "Nb": [[10.92, 9.03, 11.03], [2.17, 2.29, 2.55], [5.16, 0.5, 3.11], [7.89, 10.79, 1.2], [2.43, 10.96, 9.32], [9.1, 4.46, 7.03], [10.16, 7.66, 7.77], [8.18, 8.26, 4.78], [5.0, 10.46, 7.09], [9.32, 2.3, 10.01]], "O": [[6.88, 10.48, 7.49], [8.98, 0.82, 8.92], [3.98, 1.6, 2.01], [9.51, 9.42, 7.86], [5.39, 1.69, 4.42], [7.72, 1.49, 5.76], [9.43, 5.89, 8.19], [6.32, 4.24, 1.7], [3.31, 3.61, 8.5], [1.5, 4.91, 9.88], [7.25, 8.99, 1.06], [3.39, 6.44, 9.03], [3.37, 10.44, 0.11], [1.77, 2.76, 5.96], [0.46, 7.6, 6.59], [0.42, 6.17, 4.13], [9.58, 3.14, 8.16], [7.1, 6.1, 3.18], [8.61, 1.39, 0.4], [4.27, 3.31, 6.16], [8.64, 10.02, 5.11], [9.33, 9.97, 10.83], [6.02, 4.09, 4.6], [5.68, 5.05, 9.32], [10.27, 7.59, 0.9], [6.69, 6.4, 0.36], [4.9, 8.62, 7.58], [0.03, 2.56, 10.44], [2.57, 9.1, 8.89], [2.42, 5.65, 5.52], [10.83, 4.45, 6.17], [3.95, 10.09, 2.91], [4.76, 5.69, 6.71], [9.42, 10.83, 2.41], [4.95, 10.34, 5.22], [4.58, 6.32, 3.81], [3.06, 3.84, 3.85], [7.19, 3.83, 7.13], [0.9, 1.32, 1.65], [2.25, 7.57, 0.15], [10.38, 0.99, 4.41], [4.11, 5.47, 0.97], [8.0, 2.31, 3.23], [1.02, 5.66, 1.62], [2.06, 0.93, 3.82], [9.19, 4.76, 2.23], [3.01, 0.14, 7.14], [5.18, 1.46, 7.18], [0.6, 9.34, 4.33], [0.65, 3.43, 3.34], [1.0, 9.61, 1.51], [6.34, 8.19, 4.65], [9.28, 7.7, 3.41], [7.06, 10.81, 3.2], [4.96, 8.31, 10.42], [0.82, 10.59, 10.07], [2.53, 7.88, 3.17], [2.35, 3.5, 0.71], [5.67, 2.61, 10.51], [8.19, 3.86, 10.37], [1.64, 1.7, 8.48], [3.12, 1.57, 10.32], [6.88, 10.82, 10.33], [4.57, 10.89, 9.04], [7.64, 8.32, 9.38], [11.03, 7.96, 9.45], [3.07, 8.3, 5.62], [8.74, 7.36, 6.28], [4.9, 7.98, 1.97], [8.61, 4.45, 5.01], [6.11, 0.62, 1.35]], "Ta": [[5.58, 6.23, 2.08], [3.04, 2.09, 7.09], [1.46, 7.78, 4.83], [2.3, 5.68, 0.35], [4.19, 4.91, 5.0], [7.79, 4.21, 3.38], [6.45, 4.22, 10.85], [8.57, 0.69, 4.23], [1.82, 3.03, 10.03], [8.08, 10.22, 8.89], [1.11, 4.34, 4.89], [6.23, 2.64, 6.03]]}}, "density": {"method": "The volume that VASP's r²SCAN+rVV10 gave after the learned potential's quench.", "known_error": "It was 4% from the measured density (root mean square) in 45 oxide glasses and dense films.", "g_per_cm3": 6.51}, "thermal_conductivity": {"method": "Calculated by the harmonic theory of Allen and Feldman, in r²SCAN+rVV10 without spin, by our plane-wave PAW DFT code. That relaxed the cell's atoms again at its volume, to 0.003 eV/Å, and found its force constants by perturbation theory, at 500 eV and Γ. They were interpolated to 4×4×4 wavevectors, with the long-ranged forces of the Born charges. A mode's diffusivity sums its couplings to the others by the heat flux, and we gave that sum's delta function a Gaussian's standard deviation of 1.1 meV, which is four spacings of the lower half of the modes. The modes have Bose–Einstein statistics, and the structure is frozen at every temperature. Anharmonicity, the long free paths of sound waves, any electrons' heat and a film's interfaces are left out.", "known_error": "It usually reads low, and it failed its check on films. For about 55 bulk oxide glasses at room temperature, it gave a median 0.8 of the measured value, and 0.65 to 1.1 for eight in ten. About a quarter of those were measured as diffusivities, which we multiplied by our own heat capacities. For 19 oxide and nitride films the median was 0.8 too, but that range was 0.5 to 1.6, and it predicted the changes between one laboratory's films no better than assuming none. In–Zn and In–Ga–Zn oxides read 0.45 to 0.75, and no oxide of Hf or Zr could be checked. Other temperatures are nearly unchecked, and the cold values can be much lower still, as Si₃N₄'s was at 100 K.", "at_300_k_w_per_m_k": 0.688, "along_x_y_and_z_at_300_k_w_per_m_k": [0.683, 0.711, 0.67], "by_temperature_w_per_m_k": {"100 K": 0.354, "150 K": 0.481, "200 K": 0.571, "250 K": 0.638, "300 K": 0.688, "400 K": 0.754, "500 K": 0.793, "600 K": 0.817}}, "dielectric_response": {"method": "Perturbation theory in r²SCAN+rVV10 by our DFT code, on a shifted 2×2×2 mesh, with the ions' part from the harmonic modes at Γ. One soft mode can dominate that part in a cell.", "known_error": "These weren't themselves checked against measurements. In 356 oxide cells both constants were a median 2% above those of a method in VASP, whose static constant erred by about 25% against measured oxides. That one was 1.6 to 1.8 times too high for five of nine films with much La or Zr, and only 0.4 to 0.6 of the four highest measured constants, those of Nb₂O₅, SrTa₂O₆, LaLuO₃ and a bismuth borate.", "electronic_dielectric_constant": 4.39, "static_dielectric_constant": 18.9, "mean_born_charges_e": {"Ge": 3.85, "Hf": 5.45, "Nb": 6.21, "O": -2.46, "Ta": 6.13}}, "run_times": ["r²SCAN+rVV10 relaxation, perturbation theory with a field and Allen–Feldman sums in our DFT code (101 atoms): 668 s on 16 vCPUs (AMD EPYC)."]}